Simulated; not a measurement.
{"formula": "CsAu5Ga9", "space_group": "P6_3/mmc", "property": "plasma frequency and Fermi velocity", "method": {"name": "r²SCAN", "program": "The DFT code and BoltzTraP2 26.3.1", "known_error": "In our tests on 28 metals, its plasma frequencies missed the measured ones by 13% in the median and were mostly too high, most of all in the magnets Fe and FeSn, at 1.7 and 2.6 times the measured."}, "notes": ["BoltzTraP2 interpolated the bands from 3600 irreducible k-points. The sums over the Fermi surface are at 300 K, without spin–orbit coupling. The plasma frequency is Drude's, unscreened. All electrons are taken to have one mean free path λ, which isn't calculated. Correlations that make electrons heavier are left out."], "structure": {"cell": {"a": 7.669, "c": 12.269}, "sites": [["Cs", "2a", 0, 0, 0], ["Au", "4f", "1/3", "2/3", 0.0865], ["Au", "6h", 0.8092, 0.6184, 0.25], ["Ga", "6h", 0.1937, 0.3874, 0.25], ["Ga", "12k", 0.4613, 0.9226, 0.5959]], "relaxed_in": "r²SCAN", "starting_structure": "a calculated one from the Materials Project"}, "values": {"plasma_frequency_eV": 3.81, "rms_fermi_velocity_1e5_m_per_s": 6.03, "resistivity_times_mean_free_path_1e-16_ohm_m2": 22.4, "lowest_plasma_frequency_eV": 3.67, "highest_plasma_frequency_eV": 4.07, "resistivity_times_mean_free_path_along_best_axis_1e-16_ohm_m2": 20.2, "resistivity_times_mean_free_path_along_worst_axis_1e-16_ohm_m2": 23.6}, "ground_state": {"method": "r²SCAN", "program": "dft", "energy_above_hull_meV_per_atom": 0, "magnetic_order": "none"}, "notes_on_the_results": {"notes": ["The plasma frequency is 3.67 eV in the ab plane and 4.07 along c, with a root mean square of 3.81. On their own k-mesh, these sums have 0.32 states per eV and atom at the Fermi level.", "The resistivity times λ is 23.6 × 10⁻¹⁶ Ω m² in the ab plane and 20.2 along c, with a harmonic mean of 22.4."]}, "run_times": {"this_property": ["r²SCAN single point with band energies, 18 runs (30 atoms, 100 k-points): from 10 s (bands at 21 k-points) to 5.9 min (bands at 720 k-points) on 16 vCPUs, summing to 57 min.", "BoltzTraP2, band interpolation and Boltzmann transport, 6 runs (30 atoms, 9 bands): from 3 s (21 irreducible k-points) to 18 s (1,368 irreducible k-points) on 4 vCPUs (Intel Xeon), summing to 40 s.", "BoltzTraP2, band interpolation and Boltzmann transport (30 atoms, 9 bands, 3,600 irreducible k-points): 1.7 min on 32 vCPUs (AMD EPYC).", "Together these used 16 vCPU-hours."]}}